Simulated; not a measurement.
{"formula": "Ag3InF7", "space_group": "Cm", "property": "magnetic ground state among collinear orders", "method": {"name": "r²SCAN", "program": "dft", "known_error": "On oxides and halides that come out as metals without a U in our tests, it told rightly whether a magnet has a net moment or is an antiferromagnet in 25 of 44, and gave moments to 32 of 38 that have no magnetic order. Its competing phases and elements may have used one too. Put on one zero, their energies agreed within 0.13 meV per atom in nine of ten, but about one magnetic run in fifty ended in another state."}, "notes": ["The moments are spins alone, and a site's is that within a sphere whose radius is about 0.4 of its atom's shortest bond.", "A label such as Ag1 counts that element's sites, in the structure's order.", "Without a U, r²SCAN can turn an insulating oxide or halide with moments into a metal.", "r²SCAN can give a metal moments that are too large, or that the real one lacks, and can choose the wrong order."], "caution": "Some of these results are doubtful; see the notes after them.", "structure": {"cell": {"a": 7.935, "b": 7.602, "c": 6.657, "beta": 128.29}, "sites": [["Ag", "2a", 0, 0, 0], ["Ag", "4b", 0.0247, 0.2443, 0.5228], ["In", "2a", 0.5081, 0, 0.0496], ["F", "2a", 0.1606, 0, 0.7946], ["F", "2a", 0.4151, 0, 0.315], ["F", "2a", 0.8271, 0, 0.1811], ["F", "4b", 0.1203, 0.2656, 0.2679], ["F", "4b", 0.4384, 0.1955, 0.7798]], "relaxed_in": "r²SCAN", "starting_structure": "a calculated one from the Alexandria database"}, "values": {"magnetic_order": "ferromagnetic", "kind_of_order_is_decided_in_this_method": false, "net_moment_μB_per_formula_unit": 1.0, "magnetisation_T": 0.074, "site_moments_μB": {"Ag1": 0.08, "Ag2": 0.29, "F1": 0.05, "F2": 0.11, "F4": 0.04, "F5": 0.04}, "spin_polarisation_at_fermi_level_percent": -100, "whole_band_gap_of_the_insulating_spin_eV": 1.98, "list_of_orders": [{"order": "parallel spins", "energy_meV_per_magnetic_atom": 0}, {"order": "spins opposed in none of the Ag2–Ag2 pairs at 3.71 Å, none at 3.97 Å and all at 5.23 Å", "energy_meV_per_magnetic_atom": 2.0}, {"order": "spins opposed in none of the Ag2–Ag2 pairs at 3.71 Å, all at 3.97 Å and all at 5.23 Å", "energy_meV_per_magnetic_atom": 3.0}, {"order": "spins opposed in none of the Ag2–Ag2 pairs at 3.71 Å, half at 3.97 Å and half at 5.23 Å", "energy_meV_per_magnetic_atom": 3.1}, {"order": "spins opposed in all of the Ag2–Ag2 pairs at 3.71 Å, none at 3.97 Å and all at 5.23 Å", "energy_meV_per_magnetic_atom": 47}]}, "ground_state": {"method": "r²SCAN", "program": "dft", "energy_above_hull_meV_per_atom": 37}, "notes_on_the_results": {"notes": ["By their coarse meshes of k-points, the list's energies can be several meV off.", "The polarisation is averaged over about 0.1 eV, and is negative since it favours the minority spin.", "The magnetic order is undecided, since the lowest states are too close to rank with confidence. One of them has opposed spins and no net moment, and the values are for another.", "This is the lowest state found from ten collinear starts. The list's distances and energies, per magnetic atom, are from rougher runs with fewer k-points, on the structure relaxed from parallel spins. With the full k-points, and relaxed only where that promised a gain, the best other state lies 2.0 meV per magnetic atom higher. The list leaves out further states, from +49 up. The atoms that count as magnetic here are 2/3 of the Ag.", "The ground state's Fermi level lies about 0.3 eV below a gap of about 1.4 eV, with 1 hole between them for every 11 atoms. It is a half-metal, with its gap in the majority spin."]}}